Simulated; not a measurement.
{"formula": "RbSnI3", "space_group": "Pnma", "property": "electronic permittivity and Born charges", "method": {"name": "HSE06 perturbation theory, with the ions held, on the structure from r²SCAN+rVV10", "program": "dft", "known_error": "In our tests of HSE06 on 19 crystals without moments, the electronic permittivity was typically 2% from the measured one, and at worst 35% too low."}, "notes": ["The indices and the reflectance, at normal incidence, hold well below the gap and above the vibrations, and the polarisability is by Clausius and Mossotti's relation. A single permittivity is a mean over directions, and the single index and the reflectance follow from the mean electronic permittivity. The principal indices are listed lowest first, and the birefringence is their spread.", "Tensors have x along a and y in the plane of a and b, and a Born tensor is that of the atom at its site's listed position, with a row for each direction of the field. An element's sites are numbered in the structure's order.", "The structure's stability wasn't tested in HSE06.", "The values leave out spin–orbit coupling.", "The remaining notes are on the crystal's structure and ground state.", "The gap of a halide in r²SCAN+rVV10 is typically 25 to 35% too narrow, by our tests.", "With spin–orbit coupling a gap in r²SCAN+rVV10 is usually too narrow, so it needn't be nearer the real one than the gap without."], "caution": "Some of these results are doubtful; see the notes after them.", "values": {"electronic_permittivity": 4.85, "refractive_index": 2.2, "principal_refractive_indices": [2.138, 2.139, 2.324], "birefringence": 0.186, "reflectance_below_the_gap": 0.141, "electronic_polarisability_Å3_per_formula_unit": 27.7, "electronic_permittivity_tensor": [[4.58, 0, 0], [0, 5.4, 0], [0, 0, 4.57]], "born_charges_e": [{"site": "Rb", "mean": 1.39, "tensor": [[1.47, 0, -0.13], [0, 1.13, 0], [0.1, 0, 1.56]]}, {"site": "Sn", "mean": 3.53, "tensor": [[2.83, 0, 0.49], [0, 4.77, 0], [0.46, 0, 3.0]]}, {"site": "I1", "mean": -1.35, "tensor": [[-1.29, 0, -0.79], [0, -0.74, 0], [-0.69, 0, -2.01]]}, {"site": "I2", "mean": -1.73, "tensor": [[-1.39, 0, -0.57], [0, -2.81, 0], [-0.48, 0, -1.0]]}, {"site": "I3", "mean": -1.84, "tensor": [[-1.61, 0, -0.08], [0, -2.36, 0], [-0.08, 0, -1.54]]}]}, "structure": {"cell": {"a": 10.176, "b": 4.698, "c": 17.258}, "sites": [["Rb", "4c", 0.0864, 0.25, 0.1715], ["Sn", "4c", 0.3403, 0.25, 0.9398], ["I", "4c", 0.1972, 0.25, 0.7883], ["I", "4c", 0.3395, 0.25, 0.5053], ["I", "4c", 0.4708, 0.25, 0.1203]], "relaxed_in": "r²SCAN+rVV10", "starting_structure": "a measured one from the Crystallography Open Database"}, "ground_state": {"method": "r²SCAN+rVV10", "program": "dft", "energy_above_hull_meV_per_atom": 0, "magnetic_order": "none"}, "notes_on_the_results": {"notes": ["Those differ slightly, which adds to the error of any difference between the runs, and can by itself fail a check.", "The field's k-mesh was a little too coarse. So HSE06's response is corrected by two thirds of the change that r²SCAN shows from that mesh to a converged one, since HSE06's electronic permittivity changed by about that share in our tests. Uncorrected, the mean electronic permittivity is 4.75.", "The remaining notes are on the crystal's structure and ground state.", "Learned potentials relaxed some other structures of this formula and put them higher, and DFT didn't calculate them, so one may still be lower.", "The ground state's band edges weren't searched for again with spin–orbit coupling, so its gap with that may be too wide."]}, "run_times": {"this_property": ["HSE06 single point (20 atoms, 6 k-points): 23 s on 16 vCPUs (AMD EPYC).", "HSE06 DFPT permittivity and Born charges with their ground state (20 atoms, 6 k-points): 27 min on 32 vCPUs (Intel Xeon).", "r²SCAN DFPT permittivity and Born charges with their ground state (20 atoms, 6 k-points): 2.7 min on 16 vCPUs (Intel Xeon).", "r²SCAN DFPT permittivity and Born charges with their ground state (20 atoms, 20 k-points, further k-points of its own for the field's response): 2.6 min on 16 vCPUs (Intel Xeon).", "Together these used 16 vCPU-hours."]}}